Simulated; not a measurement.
{"formula": "Ti4AgC3", "space_group": "P6_3/mmc", "property": "plasma frequency and Fermi velocity", "method": {"name": "r²SCAN", "program": "The DFT code and BoltzTraP2 26.3.1", "known_error": "In our tests on 28 metals, its plasma frequencies missed the measured ones by 13% in the median and were mostly too high, most of all in the magnets Fe and FeSn, at 1.7 and 2.6 times the measured."}, "notes": ["BoltzTraP2 interpolated the bands from 676 irreducible k-points. The sums over the Fermi surface are at 300 K, without spin–orbit coupling. The plasma frequency is Drude's, unscreened. All electrons are taken to have one mean free path λ, which isn't calculated. Correlations that make electrons heavier are left out.", "These are the figures of the magnetic order that is given, and can change much with that order."], "caution": "The crystal's structure or ground state is in some doubt; see the notes after the results.", "values": {"plasma_frequency_eV": 2.9, "rms_fermi_velocity_1e5_m_per_s": 3.0, "resistivity_times_mean_free_path_1e-16_ohm_m2": 19.2, "lowest_plasma_frequency_eV": 2.79, "highest_plasma_frequency_eV": 3.11, "resistivity_times_mean_free_path_along_best_axis_1e-16_ohm_m2": 17.2, "resistivity_times_mean_free_path_along_worst_axis_1e-16_ohm_m2": 20.4, "spin_polarisation_of_current_percent": 2}, "structure": {"cell": {"a": 3.07, "c": 23.908}, "sites": [["Ti", "4e", 0, 0, 0.151], ["Ti", "4f", "1/3", "2/3", 0.0502], ["Ag", "2c", "1/3", "2/3", 0.25], ["C", "2a", 0, 0, 0], ["C", "4f", "1/3", "2/3", 0.6069]], "relaxed_in": "r²SCAN", "starting_structure": "a calculated one, made by putting other elements into a structure from the Materials Project or the Crystallography Open Database and relaxing it with the learned potential PET-OMat"}, "ground_state": {"method": "r²SCAN", "program": "dft", "energy_above_hull_meV_per_atom": 47, "magnetic_order": "ferromagnetic", "kind_of_order_is_decided_in_this_method": false}, "notes_on_the_results": {"notes": ["The plasma frequency is 2.79 eV in the ab plane and 3.11 along c, with a root mean square of 2.90.", "The resistivity times λ is 20.4 × 10⁻¹⁶ Ω m² in the ab plane and 17.2 along c, with a harmonic mean of 19.2.", "The mean plasma frequency is 2.08 eV for the majority spin and 2.03 eV for the minority spin, which add in squares. In these sums the two spins have 0.19 and 0.24 states per eV and atom, with root-mean-square velocities of 3.24 and 2.81 × 10⁵ m/s. With one relaxation time, the current's spin polarisation is 2%, in favour of the majority spin.", "The remaining notes are on the crystal's structure and ground state.", "The magnetic order is undecided, since the lowest states are too close to rank with confidence. DFT often gives a metal weak moments that the real one lacks, so this one's may not be real."]}, "run_times": {"this_property": ["r²SCAN single point with band energies, 8 runs (16 atoms, 768 k-points, spin-polarised): from 22 s (bands at 54 k-points) to 60 s (bands at 320 k-points) on 16 vCPUs (AMD EPYC), summing to 5.5 min.", "BoltzTraP2, band interpolation and Boltzmann transport, 4 runs (16 atoms, 15 bands): from 5 s (54 irreducible k-points) to 9 s (676 irreducible k-points) on 4 vCPUs (Intel Xeon), summing to 25 s.", "Together these used 89 vCPU-minutes."]}}